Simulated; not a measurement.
{"formula": "Ag2Mg2TeO6", "space_group": "C2/m", "property": "orbital make-up of the electronic states", "method": {"name": "r²SCAN, with Löwdin's projections of the states", "program": "our DFT code", "known_error": "In our tests on 61 crystals, our DFT code and VASP agreed within 0.05 eV on a centre and 1 point on a share nine times in ten, but another choice of orbitals often changes a share by 10 to 60% of itself, and typically moves a centre by 0.1 eV, or by 0.3 for an early metal's d and 0.7 for a metal's p."}, "notes": ["Our DFT code projects the states on free atoms' orbitals, made orthogonal by Löwdin's method, and our own script averages over energy, so counts and shares are approximate.", "A shell's centre is the mean energy of the middle 80% of its filled states, over all its element's atoms, and its marks are the means around their 10% and 90% points. Its count includes its share of the bonds, so a formally empty shell has one too.", "What a shell has below the lowest energy that is counted, as in the 2s bands of N, O and F, is left out, so its count can be short.", "Energies are from the valence-band top, and states are counted down to −12 eV, or −17 for Te 5s. A shell may have gaps between its marks, so its centre is a mean and needn't be a level. Weight in a distant band can pull a mark far out, and the centre too.", "The shares of the highest filled and the lowest empty state are means over any states that are degenerate with them. Those within 0.3 eV can differ, since a flatter band nearby can outweigh that state.", "These states are calculated without spin–orbit coupling, which would split Te 5p.", "The remaining notes are on the crystal's structure and ground state.", "r²SCAN puts Cu's and Ag's filled d levels too high, so such a compound's gap is typically 0.8 to 1.5 eV too narrow, and can close."], "caution": "Some of these results are doubtful; see the notes after them.", "values": {"filled_shells": {"Ag 4d": {"electrons_per_atom": 9.8, "centre_eV": -2.65, "lower_mark_eV": -4.2, "upper_mark_eV": -1.3}, "Te 5s": {"electrons_per_atom": 0.7, "centre_eV": -10.22, "lower_mark_eV": -10.4, "upper_mark_eV": -9.3}, "Te 5p": {"electrons_per_atom": 1.2, "centre_eV": -6.31, "lower_mark_eV": -7.0, "upper_mark_eV": -4.3}, "O 2p": {"electrons_per_atom": 5.2, "centre_eV": -3.53, "lower_mark_eV": -6.4, "upper_mark_eV": -1.6}}, "shares_within_0.3_eV_of_the_valence_band_top_percent": {"Ag 4d": 57, "O 2p": 34, "the rest": 9}, "shares_within_0.3_eV_of_the_conduction_band_bottom_percent": {"O 2p": 23, "Ag 4d": 12, "Te 5s": 9, "the rest": 55}, "shares_of_the_highest_filled_state_percent": {"Ag 4d": 56, "O 2p": 37, "the rest": 7}, "shares_of_the_lowest_empty_state_percent": {"O 2p": 21, "Ag 4d": 14, "Te 5s": 9, "the rest": 57}}, "structure": {"cell": {"a": 5.293, "b": 9.196, "c": 6.321, "beta": 99.27}, "sites": [["Ag", "4g", 0, 0.1628, 0], ["Mg", "4h", 0, 0.3368, 0.5], ["Te", "2c", 0, 0, 0.5], ["O", "4i", 0.3354, 0, 0.6591], ["O", "8j", 0.1211, 0.1581, 0.3338]], "relaxed_in": "r²SCAN", "starting_structure": "a calculated one from the Alexandria database"}, "ground_state": {"method": "r²SCAN", "program": "our DFT code", "energy_above_hull_meV_per_atom": 17, "magnetic_order": "none"}, "notes_on_the_results": {"notes": ["The rest of the states lies in shells that aren't named, such as most elements' outer s, or in no orbital, as between the atoms. At the conduction-band bottom it is so large that the named shells are a poor description. Most metals' empty p shells aren't projected on, so their neighbours' counts and shares take in part of that weight."]}, "run_times": {"this_property": ["Our DFT code, r²SCAN single point with density of states (11 atoms, 144 k-points, 1,296-point k-mesh for the density of states): 18 s on 16 vCPUs (AMD EPYC)."]}}